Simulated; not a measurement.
{"formula": "Ge", "space_group": "Fd-3m", "property": "the elastic constants, and the bulk, shear and Young's moduli", "method": {"name": "small strains, starting from the crystal as relaxed in r²SCAN", "program": "VASP 6.6.1", "run_in": "r²SCAN", "as_run": ["VASP strained the relaxed crystal, in r²SCAN."], "in_general": "The cell is strained slightly along each independent direction, its atoms are relaxed, and the elastic constants are read from the stresses, in the ground state's own method and magnetic order. The moduli are Hill's means for a dense polycrystal at 0 K. They say how a perfect crystal gives at first, and nothing of when it yields or breaks. Our DFT code, VASP or ABINIT gives the forces and stresses, and our own scripts fit the constants to them. Outside our DFT code they also relax the atoms, and they correct VASP's stress for its cutoff."}, "notes": ["VASP strained the relaxed crystal, in r²SCAN."], "structure": {"origin_choice": 2, "cell": {"a": 5.676}, "sites": [["Ge", "8a", 0.125, 0.125, 0.125]], "relaxed_in": "r²SCAN", "starting_structure": "a measured one from the Crystallography Open Database"}, "values": {"bulk_modulus_in_GPa": 72, "shear_modulus_in_GPa": 55, "Young's_modulus_in_GPa": 132}, "notes_on_the_results": {"notes": ["Elastic constants in GPa (atoms relaxed under strains of about 1%): C₁₁ = 127, C₁₂ = 45.3, C₄₄ = 67.6.", "A polycrystal, by Hill's mean: bulk modulus 72.5 GPa, shear modulus 55.2 GPa, Young's modulus 132 GPa, Poisson's ratio 0.20."]}, "run_times": {"this_calculation": ["The learned potential PET-OMat, finite-difference Hessian to precondition DFT's relaxation, 2 runs (2 atoms): 6 to 7 s each on 4 vCPUs (AMD EPYC).", "VASP, r²SCAN relaxation in a fixed cell for the elastic constants, 2 runs (2 atoms, 20×20×20 k-mesh): 5.3 min (2 steps) and 6.0 min (3 steps) on 16 vCPUs (AMD EPYC).", "Together these used 3.0 vCPU-hours."]}}